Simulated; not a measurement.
{"formula": "BaZnInBi2", "space_group": "C2/m", "property": "optical response and colour of a metal", "method": {"name": "r²SCAN+rVV10", "program": "dft", "known_error": "In our tests on 21 metals, its reflectance near 633 nm missed the measured one by 4 percentage points in the median, but by 19 to 28 in copper, TiN and AuAl₂, and in an earlier test by 38 in VN."}, "notes": ["The spectrum is that of independent particles, without local fields or spin–orbit coupling. The free electrons' damping isn't calculated, but taken as 0.1 eV. The transitions between bands are smeared by 0.1 eV, and their lifetimes, which would smooth peaks and dips, are left out.", "A reflectance is a flat surface's at normal incidence, and the colour is that of its mirror reflection in daylight. They and ε are means over polarisations. The film is free-standing and has that mean ε, and the sunlight is AM1.5G. The sphere is far smaller than the wavelength, and a value for a range is a mean over photon energy.", "The lowest plasmon is taken as the first energy at which ε₁ rises through zero with an ε₂ under 2, or under 5 if that zero is sharp. The strongest peak of energy loss can lie far higher. Over 8 eV ε₁ often grazes zero, so the plasmon can be many eV wide, and another zero could have counted. Its energy hasn't been tested against measurement."], "structure": {"cell": {"a": 13.009, "b": 5.252, "c": 9.91, "beta": 102.6}, "sites": [["Ba", "4i", 0.1411, 0, 0.2099], ["Zn", "4i", 0.0977, 0, 0.5589], ["In", "4i", 0.4338, 0, 0.2728], ["Bi", "4i", 0.1543, 0, 0.8541], ["Bi", "4i", 0.3477, 0, 0.5425]], "relaxed_in": "r²SCAN+rVV10", "starting_structure": "a calculated one from the Alexandria database"}, "values": {"unscreened_plasma_energy_of_free_electrons_eV": 2.96, "least_unscreened_plasma_energy_over_polarisations_eV": 1.1, "polarisation_of_plasmon_and_onset": "in the direction in which the crystal conducts best", "lowest_plasmon_eV": 10.51, "interband_onset_eV": null, "reflectance_percent": {"450 nm": 57, "550 nm": 51, "633 nm": 52, "650 nm": 52}, "permittivity_at_633_nm": {"ε1": 4.8, "ε2": 19}, "interband_ε2": {"0.5 eV": 12, "0.75 eV": 21, "1 eV": 26, "1.25 eV": 22, "1.5 eV": 21, "2 eV": 18, "3 eV": 17, "5 eV": 5.4}, "colour_CIELAB": {"L*": 77, "a*": 2, "b*": -5, "C*": 5}, "sunlight_absorbed_by_an_opaque_piece_percent": 47, "daylight_through_a_10_nm_film_percent": 23, "width_of_hyperbolic_range_eV": 0.19, "absorption_of_a_small_sphere_in_water_um2_per_um3": {"400 to 700 nm": 12, "700 to 1350 nm": 3.9}, "mean_interband_ε2_from_800_to_2500_nm": 22}, "ground_state": {"method": "r²SCAN+rVV10", "program": "dft", "energy_above_hull_meV_per_atom": 120, "magnetic_order": "none"}, "notes_on_the_results": {"notes": ["The free electrons' plasma energy is 2.96 eV (4.6 along b, 2.0 at 28° from a and 1.1 at 16° from c). The plasmon is given for light polarised in the direction in which the crystal conducts best. That polarisation's ε₁ first rises through zero at 0.74 eV, but with an ε₂ of 35 that is too damped to count as a plasmon. The lowest zero that is sharp, or has little loss, is the plasmon at 10.51 eV.", "Up to 8 eV, the mean ε₂ of the transitions between bands has local peaks of 26 at 1.0 eV and 22 at 2.6 eV. For light polarised in the direction in which the crystal conducts best, the ε₂ of the transitions between bands is already over 1 at 0.3 eV, the lowest energy that is looked at, so no onset is given. A clear window, in which it stays under 1 just above the plasmon, is looked for only where the plasmon lies under 5 eV.", "At 633 nm, by axis, ε is −8.6 + 22i along b, 7.2 + 18i nearly perpendicular to the bc plane and 16 + 16i at 4° from c. Depending on the polarisation, the reflectance runs from 45 to 64%, a contrast of 19 points.", "The absorption of a small sphere of it in water has no strong, clear peak between 0.5 and 5 eV, but rises to 94 μm² per μm³ by 5 eV. The sphere's plasmon needs ε₁ near −3.5 and a small ε₂.", "From 0.3 eV, the lowest energy that is looked at, to 0.49 eV the crystal is hyperbolic: ε₁ is negative for one polarisation and positive for another, and in both larger in size than ε₂. The loss matters least at 0.36 eV, where ε is −105 + 54i along b and 16 + 7.7i at 33° from c. Its upper end is set by the negative ε₁, and just beyond it ε is −34 + 36i along b."]}, "run_times": {"this_property": ["r²SCAN+rVV10 single point with independent-particle optics (10 atoms, 200 k-points, 100-point k-mesh for the optics, 166 bands, k·p interpolation between the k-points): 31 s on 16 vCPUs (AMD EPYC)."]}}